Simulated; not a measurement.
{"formula": "La2PdRhO6", "space_group": "C2/m", "property": "orbital make-up of the electronic states", "method": {"name": "r²SCAN, with Löwdin's projections of the states", "program": "our DFT code", "known_error": "In our tests on 61 crystals, our DFT code and VASP agreed within 0.05 eV on a centre and 1 point on a share nine times in ten, but another choice of orbitals often changes a share by 10 to 60% of itself, and typically moves a centre by 0.1 eV, or by 0.3 for an early metal's d and 0.7 for a metal's p."}, "notes": ["Our DFT code projects the states on free atoms' orbitals, made orthogonal by Löwdin's method, and our own script averages over energy, so counts and shares are approximate.", "A shell's centre is the mean energy of the middle 80% of its filled states, over all its element's atoms, and its marks are the means around their 10% and 90% points. Its count includes its share of the bonds, so a formally empty shell has one too.", "What a shell has below the lowest energy that is counted, as in the 2s bands of N, O and F, is left out, so its count can be short.", "Energies are from the valence-band top, and states are counted down to −12 eV. A shell may have gaps between its marks, so its centre is a mean and needn't be a level. Weight in a distant band can pull a mark far out, and the centre too.", "The shares of the highest filled and the lowest empty state are means over any states that are degenerate with them. Those within 0.3 eV can differ, since a flatter band nearby can outweigh that state.", "The rest of the states lies in shells that aren't named, such as most elements' outer s, or in no orbital, as between the atoms. Most metals' empty p shells aren't projected on, so their neighbours' counts and shares take in part of that weight.", "The d shell of La is wide enough to take in part of the neighbours' states, so its weight in the filled states can be too high.", "The f shell of La is empty in the free atom, so its count is mixed in from other states, and its weight in the filled states depends much on the projection.", "The remaining notes are on the crystal's structure and ground state.", "r²SCAN can choose the wrong magnetic order, or give one to a crystal that really has none."], "caution": "The crystal's structure or ground state is in some doubt; see the notes after the results.", "values": {"filled_shells": {"La 5d": {"electrons_per_atom": 1.1, "centre_eV": -3.33, "lower_mark_eV": -5.5, "upper_mark_eV": -0.9}, "La 4f": {"electrons_per_atom": 0.2, "centre_eV": -2.44, "lower_mark_eV": -4.9, "upper_mark_eV": -0.6}, "Pd 4d": {"electrons_per_atom": 8.5, "centre_eV": -2.46, "lower_mark_eV": -5.6, "upper_mark_eV": -0.7}, "Rh 4d": {"electrons_per_atom": 7.0, "centre_eV": -3.06, "lower_mark_eV": -6.1, "upper_mark_eV": -0.3}, "O 2p": {"electrons_per_atom": 4.8, "centre_eV": -3.23, "lower_mark_eV": -5.8, "upper_mark_eV": -0.9}}, "shares_within_0.3_eV_of_the_valence_band_top_percent": {"Rh 4d": 41, "O 2p": 40, "Pd 4d": 11, "La 5d": 3, "La 4f": 1, "the rest": 3}, "shares_within_0.3_eV_of_the_conduction_band_bottom_percent": {"Rh 4d": 51, "O 2p": 34, "Pd 4d": 8, "La 5d": 3, "La 4f": 1, "the rest": 3}, "shares_of_the_highest_filled_state_percent": {"Rh 4d": 42, "O 2p": 38, "Pd 4d": 11, "La 5d": 4, "the rest": 5}, "shares_of_the_lowest_empty_state_percent": {"Rh 4d": 52, "O 2p": 30, "Pd 4d": 10, "La 5d": 4, "La 4f": 1, "the rest": 3}}, "structure": {"cell": {"a": 10.589, "b": 5.349, "c": 5.089, "beta": 112}, "sites": [["La", "4i", 0.2374, 0, 0.7219], ["Pd", "2a", 0, 0, 0], ["Rh", "2d", 0, 0.5, 0.5], ["O", "4i", 0.3023, 0, 0.2131], ["O", "8j", 0.0758, 0.2472, 0.317]], "relaxed_in": "r²SCAN", "starting_structure": "a calculated one from the Alexandria database"}, "ground_state": {"method": "r²SCAN", "program": "our DFT code", "energy_above_hull_meV_per_atom": 71, "magnetic_order": "antiferromagnetic"}, "notes_on_the_results": {"notes": ["The remaining notes are on the crystal's structure and ground state.", "Without a U, the gap in r²SCAN of a compound with moments on an open d shell can be several times too narrow.", "The ground state leaves out spin–orbit coupling, which is strong on Rh, and can change or remove the moments, and with them the order and any gap."]}, "run_times": {"this_property": ["Our DFT code, r²SCAN single point with density of states (20 atoms, 7×7×7 k-mesh, 12×12×12 k-mesh for the density of states, spin-polarised): 95 s on 16 vCPUs (AMD EPYC)."]}}